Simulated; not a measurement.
{"formula": "NbRhZn", "space_group": "P6_3/mmc", "property": "orbital make-up of the electronic states", "method": {"name": "r²SCAN, with Löwdin's projections of the states", "program": "our DFT code", "known_error": "In our tests on 61 crystals, our DFT code and VASP agreed within 0.05 eV on a centre and 1 point on a share nine times in ten, but another choice of orbitals often changes a share by 10 to 60% of itself, and typically moves a centre by 0.1 eV, or by 0.3 for an early metal's d and 0.7 for a metal's p."}, "notes": ["Our DFT code projects the states on free atoms' orbitals, made orthogonal by Löwdin's method, and our own script averages over energy, so counts and shares are approximate.", "A shell's centre is the mean energy of the middle 80% of its filled states, over all its element's atoms, and its marks are the means around their 10% and 90% points. Its count includes its share of the bonds, so a formally empty shell has one too.", "In our tests against measurement (in arXiv:1505.05245 and arXiv:2007.11150), r²SCAN put the d states of Zn and Cd 1.6 to 3.2 eV too high.", "Energies are from the Fermi level, and states are counted down to −12 eV, or −17 for Nb 4d and Zn 3d. A shell may have gaps between its marks, so its centre is a mean and needn't be a level. Weight in a distant band can pull a mark far out, and the centre too.", "Densities of states are of both spins, and are converged to about 5%, except beside narrow peaks and in dips. Those at the Fermi level are averaged over about 0.1 eV, so beside a steep edge they take in its tail.", "The rest of the states lies in shells that aren't named, such as most elements' outer s, or in no orbital, as between the atoms. Most metals' empty p shells aren't projected on, so their neighbours' counts and shares take in part of that weight."], "values": {"filled_shells": {"Nb 4d": {"electrons_per_atom": 4.4, "centre_eV": -2.31, "lower_mark_eV": -5.2, "upper_mark_eV": -0.3}, "Rh 4d": {"electrons_per_atom": 8.5, "centre_eV": -2.52, "lower_mark_eV": -4.6, "upper_mark_eV": -0.9}, "Zn 3d": {"electrons_per_atom": 9.9, "centre_eV": -7.11, "lower_mark_eV": -7.3, "upper_mark_eV": -6.5}}, "states_at_the_fermi_level_per_eV_per_atom": 0.76, "mean_states_per_eV_per_atom_in_ranges_from_the_fermi_level": {"−1.5 to 0 eV": 0.86, "−0.3 to 0 eV": 0.92, "0 to 0.3 eV": 0.52, "0 to 1.5 eV": 0.43}, "shares_at_the_fermi_level_percent": {"Nb 4d": 55, "Rh 4d": 27, "Zn 3d": 1, "the rest": 18}, "states_at_the_fermi_level_per_eV_per_atom_of_its_element": {"Nb 4d": 1.25, "Rh 4d": 0.62, "Zn 3d": 0.014}}, "structure": {"cell": {"a": 4.399, "c": 5.319}, "sites": [["Nb", "2a", 0, 0, 0], ["Rh", "2c", "1/3", "2/3", 0.25], ["Zn", "2d", "1/3", "2/3", 0.75]], "relaxed_in": "r²SCAN", "starting_structure": "a calculated one from the Alexandria database"}, "ground_state": {"method": "r²SCAN", "program": "our DFT code", "energy_above_hull_meV_per_atom": 48, "magnetic_order": "none"}, "notes_on_the_results": {"notes": ["Within 1.5 eV of the Fermi level the density of states, per eV and atom and averaged over about 0.1 eV, is highest (0.93) at −0.10 eV. Within 1.5 eV of the Fermi level it is lowest (0.29) at +0.80 eV.", "The remaining notes are on the crystal's structure and ground state.", "The crystal's relaxation began in space group Pnma with 12 atoms in the primitive cell, and ended within 0.03 Å of the higher symmetry of space group P6_3/mmc."]}, "run_times": {"this_property": ["Our DFT code, r²SCAN single point with density of states (6 atoms, 567 k-points, 3,757-point k-mesh for the density of states): 38 s on 4 vCPUs (Intel Xeon)."]}}